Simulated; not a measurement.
{"formula": "BiFe0.125Al0.875O3", "space_group": "R3c", "property": "random alloy", "of": {"alloy": "BiFe1-xAlxO3", "x": 0.875}, "method": {"name": "r²SCAN+U (U = 2.5 eV on Fe) on a special quasirandom cell of 80 atoms, at 0 K and without the entropy of mixing; the gap is HSE06's without spin–orbit coupling, from that cell's highest filled level to its lowest empty one", "program": "The DFT code, and icet 4.0 for the arrangement", "known_error": "In our tests on 44 magnetic insulators of 3d metals, HSE06 missed the measured gap, mostly an edge of absorption, by 0.7 eV on average, and was usually too wide."}, "notes": ["The gap is that of one small arrangement, whose outermost levels may lie on a few atoms, so it can differ in a larger cell.", "In our tests two codes' mixing energies differed by up to 1.3 meV per atom, which here would be 0.06 eV in the interaction parameter.", "r²SCAN+U can choose the wrong magnetic order for an end member, or give one to a crystal that really has none.", "Spin–orbit coupling is left out, which may narrow the gap.", "The cell holds only 2 Fe atoms, so it is a rough stand-in for a random alloy.", "The distances are means over each shared site's 6 nearest atoms.", "The formation energy is relative to rhombohedral Bi, fcc Al, Fe's fitted energy and O₂'s fitted energy.", "Our list of phases has no other structure of this formula, so none was compared."], "values": {"band_gap_eV": 3.72, "mixing_energy_meV_per_atom": 7.0, "interaction_parameter_eV_per_shared_site": 0.318, "formation_energy_eV_per_atom": -2.243, "net_spin_moment_μB_per_atom": 0.0, "mean_sizes_of_spin_moments_in_atomic_spheres_μB": {"Fe": 3.93}, "density_g_per_cm3": 8.44, "volume_Å3_per_atom": 11.32, "volume_above_vegards_law_percent": 0.2, "mean_nearest_neighbour_distances_Å": {"Fe–O": 2.01, "Al–O": 1.93}}, "structure": {"cell": {"a": 5.403, "c": 13.434}, "sites": [["Bi", "6a", 0, 0, 0], [{"Fe": 0.125, "Al": 0.875}, "6a", 0, 0, 0.2237], ["O", "18b", 0.1306, 0.3455, 0.2937]], "relaxed_in": "r²SCAN+U", "starting_structure": "one between the relaxed BiFeO3 and BiAlO3, both begun in the structure of BiFeO3, which is a measured one from the Crystallography Open Database"}, "ground_state": {"method": "r²SCAN+U", "program": "dft", "energy_above_hull_meV_per_atom": 54}, "notes_on_the_results": {"notes": ["Among measured and predicted phases the hull is of Bi2Al4O9 (Pbam), Bi2O3 (P2_1/c) and Fe2O3 (R-3c), and lies 47 meV per atom below the end members in this structure, from which the mixing energy is taken.", "The cell's spins were started in the antiferromagnetic order that was found for BiFeO3. No other start was tried, so a lower state may exist, and a real alloy's spins may be disordered. The mixing energy is taken from each end member's own lowest state, which for BiAlO3 has no moments.", "The structure is the supercell's average, in BiFeO3's symmetry, and the atoms lie up to 0.09 Å from its sites. A learned potential took the relaxation's first steps, and DFT finished it."]}, "run_times": {"this_property": ["r²SCAN+U single point, 9 runs: from 5 s (10 atoms, 4×4×4 k-mesh, light settings) to 27 s (10 atoms, 7×7×7 k-mesh, spin-polarised) on 4 vCPUs (Intel Xeon), summing to 1.9 min.", "r²SCAN+U single point, 3 runs (spin-polarised): from 8 s (20 atoms, 32 k-points, light settings) to 3.7 min (80 atoms, 48 k-points) on 16 vCPUs, summing to 4.0 min.", "r²SCAN+U relaxation, 2 runs (10 atoms, 4×4×4 k-mesh, spin-polarised, 7 steps): 19 to 20 s each on 4 vCPUs (Intel Xeon).", "r²SCAN+U relaxation (80 atoms, 3×3×3 k-mesh, spin-polarised, 6 steps): 4.5 min on 16 vCPUs (AMD EPYC).", "r²SCAN+U single point with band energies, 5 runs (spin-polarised): from 11 s (10 atoms, 7×7×7 k-mesh, bands at 57 k-points) to 5.9 min (80 atoms, 48 k-points, bands at 40 k-points) on 16 vCPUs, summing to 12 min.", "r²SCAN+U single point with band energies (10 atoms, 4×4×4 k-mesh, bands at 15 k-points, spin-polarised): 11 s on 4 vCPUs (Intel Xeon 6975P-C).", "r²SCAN+U+SOC single point with band energies (10 atoms, 4×4×4 k-mesh, bands at 15 k-points): 44 s on 16 vCPUs (Intel Xeon).", "The learned potential PET-MAD, first guess at the structure, which DFT may not use (10 atoms): 13 s on 4 vCPUs (Intel Xeon).", "r²SCAN single point, 3 runs (10 atoms): from 8 s (108 k-points, spin-polarised) to 12 s (7×7×7 k-mesh) on 4 vCPUs (AMD EPYC), summing to 28 s.", "r²SCAN relaxation, 2 runs (10 atoms, 6 steps): 9 s (4×4×4 k-mesh) and 13 s (108 k-points) on 4 vCPUs (AMD EPYC).", "r²SCAN single point with band energies, 3 runs (10 atoms, 7×7×7 k-mesh): from 7 s (bands at 11 k-points) to 13 s (bands at 67 k-points) on 4 vCPUs (AMD EPYC), summing to 30 s.", "The learned potential PET-OMat, relaxations of the shaken end members, with the choice of their supercell (80 atoms): 34 s on 4 vCPUs (Intel Xeon).", "icet and the learned potential PET-OMat, search for a special quasirandom structure, and its relaxation to start DFT from (80 atoms): 27 s on 4 vCPUs (Intel Xeon).", "HSE06 single point with band energies (80 atoms, 8 k-points, bands at 2 k-points, spin-polarised): 4.6 min on 32 vCPUs (AMD EPYC).", "Together these used 8.6 vCPU-hours.", "Of these, the runs added for a random alloy's supercell (methods run: r²SCAN+U, a learned potential, r²SCAN, HSE06) used 8.4 vCPU-hours.", "A calculation may also rest on runs that weren't added for it.", "Its runs, timed or not, include those on its pure end members."]}}